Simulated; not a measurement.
{"formula": "S4At2O15", "space_group": "P1", "property": "one free layer's structure and bands, and the energy to peel it off the crystal", "method": {"name": "r²SCAN+rVV10, with HSE06 for the gap that is marked so", "program": "dft", "known_error": "In our tests its exfoliation energies lay within the wide scatter of measurements for three crystals and 35% under the one measurement for a fourth, the gaps of 11 monolayers were on average a fifth narrower than tunnelling spectra give on a substrate (which itself narrows them), and the ionisation energies of three dichalcogenides were within 0.15 eV of the usual values on a substrate, so that with the narrow gaps their affinities came out 0.4 to 0.6 eV too large, while wide-gap BN's ionisation energy was 1.5 eV too small. Those tests were all without HSE06."}, "notes": ["Here k is in the reciprocal vectors of the layer's cell.", "The layer is polar, so its ionisation energies and affinities are for its lower face and then its upper one, by the heights in its structure.", "The layer's other figures leave out spin–orbit coupling.", "The shortest contact between the crystal's layers is O–O.", "The layer was relaxed with about 14 Å of vacuum between its images, keeping its symmetry, and wasn't tested for distortions or unstable vibrations. Its cell is converged to about 0.3% by its stress, with any steps made between relaxations in fixed cells.", "The space group and the ground state are the bulk crystal's, as are the sizes of the errors in the later notes, though their warnings about the method hold for the layer too.", "The remaining notes are on the crystal's structure and ground state.", "Nearly all the compounds of At from which the hull is built are copies of like elements' compounds, so a missing competing phase is likelier than usual.", "Spin–orbit coupling, left out unless a result names it, is strong in At. In our r²SCAN tests it raised four astatides' formation energies by 0.2 eV per At atom, lowered KAtF₄'s by as much, and narrowed the astatides' gaps by up to 0.9 eV.", "The gap in r²SCAN+rVV10 is typically 20 to 30% too narrow, by our tests."], "caution": "Some of these results are doubtful; see the notes after them.", "values": {"exfoliation_energy_meV_per_Å2": 19.6, "exfoliation_energy_meV_per_atom": 68, "layer_band_gap_eV": 2.87, "layer_gap_is_direct": null, "layer_least_direct_gap_eV": 2.94, "layer_least_direct_gap_at": "k = (0.5, −0.5)", "layer_band_gap_hse06_eV": 3.8, "layer_band_gap_with_spin_orbit_eV": 2.81, "layer_ionisation_energy_eV": [8.24, 8.39], "layer_electron_affinity_eV": [5.37, 5.52], "layer_step_in_vacuum_level_eV": 0.15, "layer_magnetic_order": "none", "layer_thickness_between_outermost_nuclei_Å": 3.08, "layer_strain_when_freed_percent": {"least": -2.5, "greatest": 2.4}, "layer_spacing_in_the_crystal_Å": 4.11, "shortest_contact_between_layers_Å": 2.75}, "structure": {"free_layer": {"layer_group_in_its_standard_setting": "p1", "cell": {"a": 6.601, "b": 11.084, "gamma": 96.04}, "columns": ["element", "x", "y", "height_Å"], "atoms": [["S", 0.0558, 0.5857, -0.219], ["S", 0.0225, 0.9972, 0.063], ["S", 0.5859, 0.9223, 0.245], ["S", 0.5497, 0.316, 0.557], ["At", 0.0284, 0.2831, -0.253], ["At", 0.5775, 0.6329, 0.253], ["O", 0.9819, 0.5609, -1.539], ["O", 0.9699, 0.0971, -0.927], ["O", 0.0622, 0.8939, -0.688], ["O", 0.5373, 0.0133, -0.662], ["O", 0.627, 0.8089, -0.61], ["O", 0.7205, 0.3287, -0.5], ["O", 0.3689, 0.2903, -0.345], ["O", 0.2454, 0.6701, -0.117], ["O", 0.0962, 0.4733, 0.551], ["O", 0.902, 0.6454, 0.652], ["O", 0.8091, 0.964, 0.891], ["O", 0.1545, 0.0489, 1.081], ["O", 0.544, 0.4396, 1.165], ["O", 0.4674, 0.8861, 1.387], ["O", 0.5779, 0.227, 1.539]], "relaxed_in": "r²SCAN+rVV10"}, "bulk_crystal": {"cell": {"a": 5.308, "b": 6.642, "c": 9.104, "alpha": 96.43, "beta": 95.76, "gamma": 108.38}, "sites": [["S", "1a", 0, 0, 0], ["S", "1a", 0.1677, 0.5301, 0.6278], ["S", "1a", 0.5632, 0.0468, 0.4004], ["S", "1a", 0.8325, 0.5576, 0.0443], ["At", "1a", 0.2995, 0.0472, 0.7167], ["At", "1a", 0.5068, 0.5369, 0.3273], ["O", "1a", 0.0503, 0.0749, 0.1564], ["O", "1a", 0.0872, 0.5479, 0.0165], ["O", "1a", 0.1575, 0.4894, 0.4601], ["O", "1a", 0.248, 0.9686, 0.9449], ["O", "1a", 0.2955, 0.3923, 0.699], ["O", "1a", 0.3196, 0.0476, 0.4737], ["O", "1a", 0.3834, 0.755, 0.6802], ["O", "1a", 0.467, 0.8409, 0.2851], ["O", "1a", 0.5883, 0.3872, 0.9904], ["O", "1a", 0.6132, 0.2207, 0.3077], ["O", "1a", 0.7852, 0.052, 0.5051], ["O", "1a", 0.7805, 0.7564, 0.9733], ["O", "1a", 0.8531, 0.6275, 0.2142], ["O", "1a", 0.8754, 0.1009, 0.8982], ["O", "1a", 0.9098, 0.524, 0.6636]], "relaxed_in": "r²SCAN+rVV10", "starting_structure": "a guess, made by putting other elements into another crystal's structure, with its cell estimated from like compounds, by learned potentials and a fit to DFT's volumes"}}, "ground_state": {"method": "r²SCAN+rVV10", "program": "dft", "energy_above_hull_meV_per_atom": 0, "magnetic_order": "none"}, "notes_on_the_results": {"notes": ["The layer's gap comes out indirect, with its valence top at k = (0, 0.5) and its conduction bottom at k = (0.5, −0.5), but by under 0.1 eV, too little for the method to settle.", "In HSE06, by the DFT code, at the same positions and without spin–orbit coupling or a dipole correction, the layer's gap is 3.80 eV, direct or nearly so. The crystal's gap in HSE06 is 3.25 eV.", "In the DFT code's r²SCAN+rVV10, with no dipole correction, the layer's gap is 2.81 eV with spin–orbit coupling and 2.87 eV without."]}, "run_times": {"this_property": ["r²SCAN+rVV10 single point, 10 runs (21 atoms): from 27 s (84 k-points) to 61 s (12 k-points, cell with vacuum) on 16 vCPUs (Intel Xeon), summing to 6.8 min.", "r²SCAN+rVV10 single point (21 atoms, 6 k-points, cell with vacuum): 95 s on 4 vCPUs (Intel Xeon).", "r²SCAN+rVV10 relaxation in a fixed cell, 6 runs (21 atoms, 12 k-points, cell with vacuum): from 4.9 min (9 steps) to 8.7 min (14 steps) on 16 vCPUs (Intel Xeon), summing to 38 min.", "r²SCAN+rVV10 single point with band energies, 6 runs (21 atoms, 8 k-points, cell with vacuum): from 76 s (bands at 30 k-points) to 3.3 min (bands at 90 k-points) on 16 vCPUs (Intel Xeon), summing to 14 min.", "HSE06 single point with band energies (21 atoms, 4 k-points, bands at 2 k-points, cell with vacuum): 53 s on 32 vCPUs (Intel Xeon).", "HSE06 single point with band energies (21 atoms, 40 k-points, bands at 4 k-points): 1.7 min on 16 vCPUs (Intel Xeon).", "r²SCAN+rVV10+SOC single point with band energies (21 atoms, 6 k-points, bands at 13 k-points, cell with vacuum): 4.4 min on 16 vCPUs (Intel Xeon).", "Together these used 18 vCPU-hours."]}}